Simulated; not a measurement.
{"formula": "Hg3Te2Cl2", "space_group": "I2_13", "property": "phonon spectrum", "method": {"name": "harmonic phonons by finite displacements in r²SCAN+rVV10", "program": "The DFT code for the forces and phonopy 4.13 for the interpolation, with our own scripts for the force constants and sums", "known_error": "In our tests of r²SCAN on insulators without moments, the highest optical frequency at Γ, without any longitudinal shift, was typically 1.3% from the measured one (91 crystals) and the entropy at 298 K 1.2% (62), with nine in ten within about 6 and 4%, but one soft polar mode was 30% too low."}, "notes": ["The force constants are from frozen waves at 3 distinct wavevectors, on a superlattice that is at least 16 Å across.", "The LO–TO splitting is from Born charges and ε∞ found by perturbation theory with r²SCAN.", "The optical frequencies at Γ are without the shift of the longitudinal modes.", "The sums over the modes are given whether or not the crystal survives to each temperature, and leave out anharmonicity and thermal expansion.", "An instability between the calculated wavevectors could be missed, as could a weak one to a uniform strain.", "The Debye temperature is that of a Debye spectrum with the same mean frequency, and can lie far from the usual one, which rests on the sound waves.", "The dispersion's lines are in the reciprocal axes of the conventional cell, and run from Γ up to the wave that doubles the primitive cell. A point with * is interpolated, which is least sure for the lowest branches, and can make a real mode imaginary. At ζ = 0 the longitudinal modes have their shift for that direction.", "The values leave out spin–orbit coupling.", "The remaining notes are on the crystal's structure and ground state.", "The gap in r²SCAN+rVV10 is typically 20 to 30% too narrow, by our tests."], "structure": {"cell": {"a": 9.312}, "sites": [["Hg", "12b", 0.3129, 0, 0.25], ["Te", "8a", 0.2861, 0.2861, 0.2861], ["Cl", "8a", 0.0272, 0.0272, 0.0272]], "relaxed_in": "r²SCAN+rVV10", "starting_structure": "a measured one from the Crystallography Open Database"}, "values": {"has_imaginary_modes": false, "highest_frequency_cm-1": 188, "optical_frequencies_at_gamma_cm-1": [12, 12, 12, 26, 26, 26, 36, 36, 41, 41, 41, 42, 69, 69, 69, 76, 90, 90, 90, 94, 94, 94, 95, 95, 112, 112, 112, 142, 142, 142, 142, 142, 142, 173, 173, 173, 185, 185, 185], "highest_longitudinal_frequency_at_gamma_cm-1": 186, "frequencies_at_zone_boundary_cm-1": {"N": [9, 13, 18, 18, 25, 27, 30, 33, 34, 36, 41, 42, 45, 48, 50, 56, 60, 67, 84, 88, 92, 94, 100, 101, 105, 109, 111, 114, 124, 132, 133, 134, 139, 140, 140, 140, 174, 175, 179, 182, 188, 188], "H": [18, 18, 25, 25, 25, 27, 31, 31, 31, 39, 39, 46, 46, 46, 46, 55, 55, 55, 88, 100, 100, 100, 112, 112, 112, 115, 115, 127, 127, 127, 134, 134, 134, 146, 146, 146, 173, 173, 182, 182, 182, 187]}, "dispersion_cm-1": {"(ζ, 0, 0)": {"ζ = 0": [0, 0, 0, 12, 12, 12, 26, 26, 27, 36, 36, 41, 41, 42, 47, 69, 69, 69, 76, 90, 90, 91, 94, 94, 95, 95, 105, 112, 112, 137, 142, 142, 142, 142, 142, 144, 173, 173, 175, 185, 185, 186], "ζ = 1/2*": [12, 15, 17, 18, 21, 27, 28, 33, 33, 36, 40, 41, 42, 45, 51, 56, 63, 67, 87, 87, 94, 95, 100, 102, 107, 110, 114, 115, 118, 129, 136, 136, 139, 140, 143, 146, 173, 175, 177, 183, 187, 187], "ζ = 1": [18, 18, 25, 25, 25, 27, 31, 31, 31, 39, 39, 46, 46, 46, 46, 55, 55, 55, 88, 100, 100, 100, 112, 112, 112, 115, 115, 127, 127, 127, 134, 134, 134, 146, 146, 146, 173, 173, 182, 182, 182, 187]}, "(ζ, ζ, 0)": {"ζ = 0": [0, 0, 0, 12, 12, 12, 26, 26, 27, 36, 36, 41, 41, 42, 47, 69, 69, 69, 76, 90, 90, 91, 94, 94, 95, 95, 105, 112, 112, 137, 142, 142, 142, 142, 142, 144, 173, 173, 175, 185, 185, 186], "ζ = 1/4*": [9, 11, 12, 14, 19, 25, 27, 29, 32, 35, 38, 40, 43, 44, 51, 61, 65, 70, 81, 86, 90, 93, 96, 98, 101, 106, 109, 111, 115, 135, 137, 139, 140, 141, 142, 143, 174, 174, 177, 184, 187, 187], "ζ = 1/2": [9, 13, 18, 18, 25, 27, 30, 33, 34, 36, 41, 42, 45, 48, 50, 56, 60, 67, 84, 88, 92, 94, 100, 101, 105, 109, 111, 114, 124, 132, 133, 134, 139, 140, 140, 140, 174, 175, 179, 182, 188, 188]}, "(ζ, ζ, ζ)": {"ζ = 0": [0, 0, 0, 12, 12, 12, 26, 26, 27, 36, 36, 41, 41, 42, 47, 69, 69, 69, 76, 90, 90, 91, 94, 94, 95, 95, 105, 112, 112, 137, 142, 142, 142, 142, 142, 144, 173, 173, 175, 185, 185, 186], "ζ = 1/2*": [11, 11, 18, 18, 31, 31, 31, 31, 38, 38, 44, 44, 45, 45, 55, 55, 62, 62, 89, 89, 91, 91, 97, 97, 108, 108, 112, 112, 124, 124, 135, 135, 137, 137, 138, 138, 177, 177, 181, 181, 188, 188], "ζ = 1": [18, 18, 25, 25, 25, 27, 31, 31, 31, 39, 39, 46, 46, 46, 46, 55, 55, 55, 88, 100, 100, 100, 112, 112, 112, 115, 115, 127, 127, 127, 134, 134, 134, 146, 146, 146, 173, 173, 182, 182, 182, 187]}}, "density_of_states": {"bin_width_cm-1": 10, "percent_of_modes": [2, 8, 7, 9, 8, 5, 4, 0, 4, 8, 6, 6, 3, 10, 5, 0, 0, 7, 7]}, "mean_frequency_cm-1": 91, "mean_frequency_by_element_cm-1": {"Hg": 63, "Te": 116, "Cl": 109}, "debye_temperature_of_the_mean_frequency_K": 175, "widest_gap_cm-1": 26, "branch_groups": [{"branches": 36, "range_cm-1": [0, 147], "kinetic_energy_percent": {"Hg": 41, "Cl": 33, "Te": 25}}, {"branches": 6, "range_cm-1": [173, 188], "kinetic_energy_percent": {"Hg": 51, "Te": 47}}], "zero_point_energy_meV_per_atom": 16.9, "vibrational_free_energy_meV_per_atom": {"50 K": 14, "100 K": 3, "200 K": -34, "298 K": -82, "600 K": -275, "1000 K": -591}, "vibrational_entropy_J_per_K_mol_atoms": {"50 K": 14.1, "100 K": 26.7, "200 K": 42.4, "298 K": 52.1, "600 K": 69.3, "1000 K": 82.0}, "isochoric_heat_capacity_J_per_K_mol_atoms": {"50 K": 14.8, "100 K": 21.0, "200 K": 23.8, "298 K": 24.4, "600 K": 24.8, "1000 K": 24.9}, "isochoric_specific_heat_at_298_K_J_per_g_K": 0.184, "mean_on_site_force_constant_N_per_m": {"Hg": 84, "Te": 123, "Cl": 26}, "rms_displacement_along_one_axis_at_298_K_Å": {"Hg": 0.238, "Te": 0.157, "Cl": 0.177}, "rms_displacement_along_one_axis_at_0_K_Å": {"Hg": 0.051, "Te": 0.043, "Cl": 0.07}}, "ground_state": {"method": "r²SCAN+rVV10", "program": "dft", "energy_above_hull_meV_per_atom": 0, "magnetic_order": "none"}, "notes_on_the_results": {"notes": ["The zone's boundary is listed only where a wave doubles the cell. The softest mode there has 96% of its kinetic energy on Hg, and moves the atoms mostly across the wavevector. Hg moves furthest.", "The remaining notes are on the crystal's structure and ground state.", "An estimate puts this formula's other structure higher. It rests on a stored DFT result in the DFT code's r²SCAN, shifted by a fit to the scale of the DFT code's r²SCAN+rVV10. Only the shift depends on a structure that a learned potential relaxed."]}, "run_times": {"this_property": ["r²SCAN+rVV10 single point (14 atoms, 4×4×4 k-mesh): 21 s on 4 vCPUs (AMD EPYC).", "r²SCAN+rVV10 single point, 33 runs: from 15 s (14 atoms, 4×4×4 k-mesh) to 39 s (28 atoms, 32 k-points) on 16 vCPUs (AMD EPYC), summing to 16 min.", "r²SCAN DFPT permittivity and Born charges with their ground state (14 atoms, 32 k-points, 108-point k-mesh for the density and further k-points of its own for the field's response): 58 s on 16 vCPUs (AMD EPYC).", "phonopy, phonon spectrum and thermal properties from given force constants (14 atoms): 2 s on 4 vCPUs (AMD EPYC).", "phonopy, phonon density of states from given force constants (14 atoms): 2 s on 4 vCPUs (AMD EPYC).", "phonopy, phonon dispersion from given force constants (14 atoms): 2 s on 4 vCPUs (AMD EPYC).", "Together these used 4.6 vCPU-hours."]}}